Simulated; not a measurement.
{"formula": "Rb2HgSiTe4", "space_group": "I-42m", "property": "relaxed structure and formation energy", "method": {"name": "r²SCAN+rVV10", "program": "dft"}, "notes": ["A learned potential took the relaxation's first steps, and DFT finished it. No distortion of lower symmetry was looked for, except any that an order of spins or orbitals brings, so the crystal may be unstable against one.", "The values with spin–orbit coupling rest on a further run, with no atom moved. All the others leave it out.", "The hull is built from a list of measured and predicted phases of these elements, in the same method. Most of those were relaxed by a learned potential and then loosely by DFT, which in a few left the potential's cell as it was.", "Our list of phases has no other structure of this formula, so none was compared.", "Without spin–orbit coupling, a narrow gap in r²SCAN+rVV10 of a compound of Sb, Te, Hg or Tl can be too wide as well as too narrow.", "With spin–orbit coupling a gap in r²SCAN+rVV10 is usually too narrow, so it needn't be nearer the real one than the gap without."], "values": {"formation_energy_eV_per_atom": -0.659, "energy_above_hull_meV_per_atom": 0, "cohesive_energy_eV_per_atom": 2.81, "band_gap_eV": 1.1, "gap_is_direct": false, "least_direct_gap_eV": 1.28, "density_g_per_cm3": 5.46, "volume_Å3_per_atom": 34.59, "magnetic_order": "none", "formation_energy_with_spin_orbit_eV_per_atom": -0.658, "band_gap_with_spin_orbit_eV": 0.86, "least_direct_gap_with_spin_orbit_eV": 1.18, "dimensions_of_bonding": 3, "is_polar": false, "nearest_neighbours_Å": {"Si–Te": 2.55, "Hg–Te": 2.87, "Rb–Te": 3.63}, "neighbours": {"Rb": "8 Te (4 at 3.63 and 4 at 3.86 Å) and 2 Rb at 3.64 Å", "Hg": "4 Te at 2.87 Å [HgTe₄, with angles of 88 and 121°]", "Si": "4 Te at 2.55 Å [SiTe₄ tetrahedron, angles 104 to 112°]", "Te": "1 Si at 2.55 Å, 1 Hg at 2.87 Å (Si–Te–Hg 84°) and 4 Rb (2 at 3.63 and 2 at 3.86 Å)"}, "shortest_distances_of_other_pairs_Å": {"Hg–Si": 3.64}, "lowest_mixture_of_other_formulas": [{"formula": "Rb2Si2Te5", "space_group": "C2/c", "share_of_atoms": 0.45, "formation_energy_eV_per_atom": -0.585, "structure_is_by_analogy": true}, {"formula": "Rb2Hg3Te4", "space_group": "Pbcn", "share_of_atoms": 0.375, "formation_energy_eV_per_atom": -0.601, "structure_is_from": "the Materials Project"}, {"formula": "Rb3SiTe3", "space_group": "C2/m", "share_of_atoms": 0.117, "formation_energy_eV_per_atom": -0.982, "structure_is_by_analogy": true}, {"formula": "Rb2SiTe4", "space_group": "P2_1/c", "share_of_atoms": 0.058, "formation_energy_eV_per_atom": -0.715, "structure_is_by_analogy": true}], "energy_above_that_mixture_meV_per_atom": -15}, "structure": {"cell": {"a": 8.724, "c": 7.272}, "sites": [["Rb", "4c", 0, 0.5, 0], ["Hg", "2a", 0, 0, 0], ["Si", "2b", 0, 0, 0.5], ["Te", "8i", 0.1623, 0.1623, 0.2833]], "relaxed_in": "r²SCAN+rVV10", "before_relaxation": {"source": "a calculated one, made by putting other elements into a structure from the Materials Project or the Crystallography Open Database and relaxing it with the learned potential PET-OMat", "space_group": "I-42m", "cell": {"a": 8.973, "c": 7.475}, "sites": [["Rb", "4c", 0, 0.5, 0], ["Hg", "2a", 0, 0, 0], ["Si", "2b", 0, 0, 0.5], ["Te", "8i", 0.1575, 0.1575, 0.2847]]}}, "notes_on_the_results": {"notes": ["Through its 4 Te, Hg shares edges with 2 Si. Through its 4 Te, Si shares edges with 2 Hg. That count leaves out Rb.", "The formation energy is relative to bcc Rb, solid Hg, diamond Si and trigonal Te.", "The relaxed crystal is itself among the listed phases, one from Alexandria.", "No moments survive from a start with parallel spins.", "The band gap is indirect, from Γ to the zone-boundary point k = (1, 0, 0). The least direct gap lies at the zone-boundary point k = (1, 0, 0). Here k is in the reciprocal axes of the conventional cell."], "on_the_method": {"known_error": "On compounds with a large volume per atom in our tests, it missed measured formation enthalpies by 0.06 eV per atom and volumes by 1.7% on average. Its competing phases and elements may have used any of our builds. Put on one zero, their energies agreed within 0.13 meV per atom in nine of ten, but about one magnetic run in fifty ended in another state."}}, "run_times": {"relaxation_and_ground_state": ["r²SCAN+rVV10 single point, 3 runs (8 atoms): from 7 s (3×3×3 k-mesh) to 25 s (32 k-points, spin-polarised) on 4 vCPUs (Intel Xeon), summing to 54 s.", "r²SCAN+rVV10 relaxation (8 atoms, 32 k-points, 6 steps): 25 s on 4 vCPUs (Intel Xeon).", "r²SCAN+rVV10 single point with band energies, 2 runs (8 atoms, 32 k-points): 18 s (bands at 18 k-points) and 31 s (bands at 36 k-points) on 4 vCPUs (Intel Xeon).", "r²SCAN+rVV10+SOC single point with band energies, 2 runs (8 atoms, 3×3×3 k-mesh): 9 s (bands at 9 k-points) and 12 s (with a search for the band edges over many further k-points) on 16 vCPUs (Intel Xeon).", "Together these used 14 vCPU-minutes."]}}